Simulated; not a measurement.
{"material": "amorphous SiO₂/largely crystalline HfO₂ with an oxide layer of 50% Bi and 50% Zr", "family": "dipole layers between amorphous silica and largely crystalline hafnia", "design": {"dopant": "Bi", "codopant": "Zr", "share": 50}, "added_cations_1e14_per_cm2": {"Bi": 3.63, "Zr": 3.63}, "method": "Learned potentials made this structure. NEP89 quenched the two films, and PET-MAD relaxed them, and then, with every mass set to 25 u, melted the middle of the stack at 5000 K, held it at 3200 K for 4.5 ps, cooled it to 1400 K in 9 ps and then to 100 K, and relaxed it. r²SCAN at 500 eV (PAW, Γ point, dipole correction) then relaxed it for up to 12 steps, towards 0.12 eV/Å. Atoms tagged 0 stayed where the potentials put them, and those tagged 2 moved as one body. The undoped stacks' and crystalline oxides' values were calculated beforehand in the DFT code, with the same PAW files. A threshold shift is the vacuum step of a blank, which is the same stack with a layer of HfO₂, less this stack's.", "check_against_measurements": "This method missed its check: for six elements, differences between mean shifts were 0.32 V off, where 0.25 was allowed and predicting no change gives 0.44. That supports a large change's direction, and not its size. The other quantities are unchecked. No measured shift was compared for Bi. No measured shift was compared for Zr.", "limits": "There is no silicon channel, gate metal or fixed charge, and the layer was put at the interface by hand. The potentials have no explicit long-range electrostatics. PET-MAD's energies favour large dipoles more than r²SCAN's do, so it probably exaggerates differences between layers. The slab's free faces can set its gap. The melt's height is fixed by an assumed volume for each oxide, which the added thickness mostly repeats.", "note": "This is one small glass. Its step scatters from glass to glass by 0.6 to 1.2 V, depending on the layer, so only the mean of many is a prediction. A state's shares are as the DFT code divides it among the atoms, and another division would give other shares.", "zero_of_the_shifts": "The blank only adds HfO₂ to HfO₂, which should shift nothing, yet its vacuum step lies 0.26 ± 0.05 V from that of the stack with no layer, for an unknown cause. So the zero of these shifts is unsure by about that much, and those from the blank were mostly more negative than the measured ones.", "threshold_shift_of_all_cells_V": {"mean": -0.333, "standard_error": 0.068, "cells": 127, "mean_from_the_stack_with_no_layer": -0.069}, "r2SCAN": {"vacuum_step_hafnia_less_silica_eV": -0.252, "slab_gap_eV": 3.117, "highest_filled_state_shares": {"O": 0.95, "Si": 0.0, "Hf": 0.05, "Zr": 0.0, "Bi": 0.0}, "lowest_empty_state_shares": {"O": 0.42, "Si": 0.01, "Hf": 0.04, "Zr": 0.03, "Bi": 0.49}, "threshold_shift_V": -2.134, "largest_force_left_eV_per_angstrom": 0.168, "dopants": {"Bi": {"effective_coordination_number": 3.57, "oxygen_bond_angstrom": 2.182, "share_of_its_oxygens_on_Si": 0.31, "share_of_its_oxygens_on_Hf": 0.56}, "Zr": {"effective_coordination_number": 5.53, "oxygen_bond_angstrom": 2.084, "share_of_its_oxygens_on_Si": 0.3, "share_of_its_oxygens_on_Hf": 0.6}}, "Si_O_Si_bridges": 43, "oxygens_on_one_Si": 10, "O_O_bonds": 0}, "structure_from_the_learned_potentials": {"cell_angstrom": [10.5, 10.5, 29.0], "elements": "O Si Si Si O O O Si O O O Si Si O Si O Si Si Si O Si O O Si O O O Si Si O O O O O Si O O Si O O Si O O O O Si O O Si O O O O Si O Si O O O Si Si O O Si O O O O O O O O Hf O O Hf O O O O Hf O O Hf Hf O Hf O O O Hf O Hf O O O O O Hf O Hf O O O Hf O O Hf O O Hf Hf O O Hf O O O O Hf Hf O O O O Hf O Hf O O Hf O O O Hf O O O Hf O Hf O O Hf O Zr O O O Zr O Bi O O Bi O Zr Bi O Bi Zr O O O O O", "tags": "1110001111100100011011100101100111000101100000110010101100000111001000012121221112122112221111122121211122121111212222112211112222121122222211211111111111111111111111", "positions_angstrom": [[3.689, 2.568, 11.914], [4.345, 3.954, 11.315], [6.341, 7.592, 9.066], [1.159, 3.825, 5.797], [6.919, 7.622, 5.813], [6.469, 1.469, 6.034], [10.084, 3.851, 9.693], [9.424, 2.412, 10.252], [0.652, 10.323, 13.236], [7.28, 10.166, 10.624], [7.078, 9.64, 15.157], [8.874, 3.632, 6.123], [10.361, 4.846, 8.298], [7.308, 1.588, 16.316], [3.841, 4.795, 5.601], [1.033, 4.197, 7.384], [7.846, 0.888, 6.712], [7.08, 0.966, 9.696], [4.594, 10.108, 9.782], [4.77, 3.497, 5.202], [6.665, 3.045, 12.8], [4.116, 10.433, 11.335], [9.44, 5.43, 20.057], [8.081, 8.376, 6.697], [1.217, 0.791, 8.034], [6.006, 1.539, 12.531], [1.856, 8.238, 7.215], [8.093, 0.308, 15.711], [0.395, 0.03, 9.132], [8.982, 2.022, 6.416], [10.392, 9.069, 8.666], [5.932, 3.982, 11.666], [5.218, 8.574, 9.74], [7.276, 7.433, 10.485], [2.26, 1.358, 6.931], [3.602, 4.779, 7.2], [3.718, 9.927, 8.424], [10.462, 10.438, 11.815], [2.317, 4.683, 5.009], [7.784, 2.338, 10.233], [4.392, 1.168, 12.479], [7.567, 8.204, 8.256], [1.594, 2.268, 5.782], [10.159, 4.002, 5.171], [4.715, 6.122, 5.279], [6.066, 3.047, 6.085], [3.721, 5.247, 12.091], [5.479, 0.952, 9.47], [0.318, 7.854, 7.69], [0.245, 6.421, 8.464], [5.875, 7.28, 14.625], [8.157, 9.908, 6.156], [3.827, 0.821, 13.944], [4.162, 3.597, 8.143], [9.803, 1.186, 9.298], [7.779, 8.808, 11.326], [7.372, 3.883, 5.561], [3.384, 2.216, 7.744], [7.768, 0.681, 8.297], [3.17, 9.232, 7.048], [5.41, 7.195, 6.289], [4.077, 3.999, 9.705], [9.972, 1.584, 11.655], [7.198, 8.253, 14.299], [5.585, 6.609, 7.804], [2.811, 0.039, 6.155], [1.042, 10.284, 10.6], [9.612, 7.793, 6.569], [8.996, 4.578, 7.445], [4.389, 8.449, 6.357], [5.712, 3.369, 7.657], [6.985, 8.628, 12.724], [4.213, 0.002, 23.563], [4.18, 8.598, 19.676], [5.685, 0.003, 22.178], [3.196, 0.007, 19.928], [2.92, 8.759, 23.935], [8.206, 7.001, 21.983], [0.438, 8.008, 15.788], [6.975, 8.726, 20.347], [0.996, 1.852, 18.45], [8.209, 3.502, 21.985], [2.846, 7.028, 14.083], [4.213, 3.502, 23.565], [6.797, 5.255, 22.469], [6.678, 7.381, 18.148], [2.43, 7.458, 16.064], [5.68, 7.003, 22.175], [0.114, 1.752, 23.986], [0.114, 8.754, 23.988], [6.205, 1.611, 18.3], [1.042, 5.528, 15.737], [8.275, 3.701, 19.882], [7.397, 1.731, 20.189], [1.678, 5.483, 20.317], [2.96, 0.003, 21.977], [5.361, 8.751, 23.991], [1.762, 8.839, 20.231], [9.465, 3.502, 23.566], [7.405, 3.329, 18.128], [1.547, 5.257, 22.464], [5.106, 0.329, 19.538], [1.843, 3.733, 18.095], [4.371, 8.05, 16.931], [1.55, 1.754, 22.462], [0.429, 7.006, 22.173], [4.304, 5.809, 18.784], [6.8, 1.752, 22.471], [4.653, 2.71, 18.843], [10.066, 0.488, 19.044], [3.329, 0.792, 15.973], [8.015, 6.949, 19.734], [5.685, 3.503, 22.178], [6.973, 5.257, 20.315], [1.549, 8.755, 22.461], [0.434, 0.004, 22.172], [0.112, 5.254, 23.988], [5.358, 5.254, 23.991], [1.853, 6.957, 18.113], [3.832, 4.089, 17.844], [9.463, 7.003, 23.565], [8.211, 10.496, 21.985], [3.376, 2.869, 16.084], [9.404, 8.499, 19.798], [1.113, 1.244, 16.133], [8.358, 10.314, 19.916], [2.958, 3.505, 21.981], [9.468, 0.0, 23.564], [8.172, 5.255, 23.939], [8.174, 1.755, 23.94], [3.052, 6.947, 19.805], [2.918, 5.259, 23.935], [9.299, 10.039, 16.48], [10.026, 3.278, 18.881], [6.799, 8.753, 22.468], [2.954, 7.012, 21.979], [0.433, 3.505, 22.173], [2.922, 1.756, 23.934], [4.21, 7.005, 23.564], [5.362, 1.752, 23.991], [5.545, 9.137, 18.314], [5.555, 4.406, 16.773], [8.172, 8.752, 23.941], [5.64, 6.417, 16.668], [7.281, 10.286, 18.247], [0.477, 5.192, 18.753], [4.979, 0.345, 16.998], [9.603, 6.545, 17.809], [9.343, 9.233, 11.619], [9.568, 6.314, 15.805], [6.302, 3.503, 14.299], [9.911, 2.743, 13.814], [9.026, 0.937, 14.468], [8.272, 3.255, 12.645], [0.426, 8.927, 18.442], [9.222, 4.127, 15.322], [7.313, 3.748, 16.04], [2.605, 4.422, 14.77], [2.438, 0.337, 18.087], [4.388, 7.178, 12.808], [0.431, 10.046, 15.222], [3.61, 5.674, 16.137], [1.832, 1.592, 20.259], [7.548, 5.81, 16.179], [8.622, 7.551, 14.476], [2.427, 9.492, 15.605]]}, "structure_after_r2SCAN": {"cell_angstrom": [10.5, 10.5, 29.0], "elements": "O Si Si Si O O O Si O O O Si Si O Si O Si Si Si O Si O O Si O O O Si Si O O O O O Si O O Si O O Si O O O O Si O O Si O O O O Si O Si O O O Si Si O O Si O O O O O O O O Hf O O Hf O O O O Hf O O Hf Hf O Hf O O O Hf O Hf O O O O O Hf O Hf O O O Hf O O Hf O O Hf Hf O O Hf O O O O Hf Hf O O O O Hf O Hf O O Hf O O O Hf O O O Hf O Hf O O Hf O Zr O O O Zr O Bi O O Bi O Zr Bi O Bi Zr O O O O O", "tags": "1110001111100100011011100101100111000101100000110010101100000111001000012121221112122112221111122121211122121111212222112211112222121122222211211111111111111111111111", "positions_angstrom": [[3.508, 2.43, 11.845], [4.249, 3.801, 11.307], [6.342, 7.576, 9.053], [1.159, 3.825, 5.797], [6.919, 7.622, 5.813], [6.469, 1.469, 6.034], [10.076, 3.868, 9.687], [9.41, 2.422, 10.238], [0.419, 10.361, 13.271], [7.264, 10.166, 10.562], [6.56, 9.248, 15.101], [8.874, 3.632, 6.123], [10.361, 4.846, 8.298], [6.807, 1.225, 16.189], [3.841, 4.795, 5.601], [1.033, 4.197, 7.384], [7.846, 0.888, 6.712], [7.057, 0.992, 9.69], [4.585, 10.091, 9.773], [4.77, 3.497, 5.202], [6.309, 2.788, 12.983], [3.949, 10.316, 11.262], [8.605, 5.125, 19.637], [8.081, 8.376, 6.697], [1.217, 0.791, 8.034], [5.73, 1.285, 12.607], [1.856, 8.238, 7.215], [7.581, -0.097, 15.66], [0.373, 0.045, 9.135], [8.982, 2.022, 6.416], [10.392, 9.069, 8.666], [5.809, 3.728, 11.723], [5.23, 8.571, 9.698], [7.269, 7.389, 10.449], [2.26, 1.358, 6.931], [3.602, 4.779, 7.2], [3.718, 9.927, 8.424], [10.315, 10.489, 11.817], [2.317, 4.683, 5.009], [7.768, 2.363, 10.235], [4.117, 0.994, 12.464], [7.567, 8.204, 8.256], [1.594, 2.268, 5.782], [10.159, 4.002, 5.171], [4.715, 6.122, 5.279], [6.066, 3.047, 6.085], [3.609, 5.114, 12.023], [5.447, 0.964, 9.506], [0.318, 7.854, 7.69], [0.245, 6.421, 8.464], [5.484, 7.039, 14.204], [8.157, 9.908, 6.156], [3.418, 0.585, 13.842], [4.162, 3.597, 8.143], [9.8, 1.224, 9.258], [7.693, 8.798, 11.282], [7.372, 3.883, 5.561], [3.384, 2.216, 7.744], [7.768, 0.681, 8.297], [3.17, 9.232, 7.048], [5.41, 7.195, 6.289], [4.056, 3.956, 9.697], [9.868, 1.64, 11.656], [6.826, 8.03, 14.054], [5.585, 6.609, 7.804], [2.811, 0.039, 6.155], [0.938, 10.312, 10.637], [9.612, 7.793, 6.569], [8.996, 4.578, 7.445], [4.389, 8.449, 6.357], [5.712, 3.369, 7.657], [6.726, 8.664, 12.566], [3.461, -0.39, 23.418], [3.427, 8.196, 19.368], [4.934, -0.389, 22.033], [2.491, -0.403, 19.767], [2.169, 8.367, 23.79], [7.454, 6.609, 21.838], [0.006, 7.65, 15.51], [6.199, 8.366, 20.194], [0.325, 1.477, 18.327], [7.457, 3.11, 21.84], [2.478, 6.912, 13.859], [3.461, 3.11, 23.42], [6.046, 4.863, 22.324], [6.069, 6.977, 17.918], [1.988, 7.181, 15.839], [4.929, 6.611, 22.03], [-0.638, 1.36, 23.841], [-0.638, 8.361, 23.843], [5.571, 1.212, 18.146], [0.56, 5.128, 15.065], [7.589, 3.326, 19.757], [6.695, 1.326, 20.03], [0.828, 5.171, 20.151], [2.208, -0.389, 21.832], [4.609, 8.359, 23.846], [1.024, 8.451, 20.084], [8.713, 3.11, 23.421], [6.76, 2.936, 18.009], [0.795, 4.865, 22.319], [4.402, -0.05, 19.353], [1.194, 3.361, 17.886], [3.891, 7.708, 16.625], [0.799, 1.362, 22.317], [-0.323, 6.614, 22.028], [3.519, 5.241, 18.923], [6.049, 1.36, 22.326], [3.94, 2.276, 18.32], [9.41, 0.061, 18.91], [2.798, 0.545, 15.868], [7.142, 6.564, 19.67], [4.933, 3.111, 22.034], [6.212, 4.834, 20.205], [0.798, 8.363, 22.316], [-0.318, -0.388, 22.027], [-0.64, 4.862, 23.843], [4.607, 4.862, 23.846], [1.351, 6.568, 17.84], [3.189, 3.841, 17.566], [8.711, 6.611, 23.42], [7.459, 10.104, 21.84], [2.73, 2.625, 15.761], [8.625, 8.043, 19.545], [0.386, 0.968, 16.055], [7.703, 9.918, 19.771], [2.206, 3.113, 21.836], [8.716, -0.392, 23.42], [7.42, 4.863, 23.794], [7.422, 1.363, 23.795], [2.326, 6.538, 19.677], [2.166, 4.867, 23.79], [8.76, 9.573, 16.421], [9.4, 2.87, 18.899], [6.047, 8.361, 22.324], [2.202, 6.62, 21.834], [-0.319, 3.113, 22.028], [2.17, 1.364, 23.789], [3.458, 6.612, 23.419], [4.61, 1.36, 23.846], [4.895, 8.754, 18.138], [5.109, 4.293, 16.789], [7.42, 8.36, 23.796], [5.234, 6.159, 16.246], [6.647, 9.881, 18.093], [-0.197, 4.76, 18.529], [4.418, -0.054, 16.796], [9.271, 6.17, 17.382], [9.247, 9.218, 11.624], [9.174, 5.938, 15.457], [5.563, 3.259, 14.345], [9.658, 2.342, 14.286], [8.579, 0.458, 14.428], [7.889, 2.949, 13.219], [-0.288, 8.435, 18.255], [8.86, 3.626, 15.787], [6.787, 3.427, 15.98], [2.305, 4.17, 14.316], [1.858, 0.07, 17.914], [3.978, 7.155, 12.565], [-0.119, 9.681, 15.118], [3.148, 5.367, 15.85], [1.144, 1.188, 20.123], [7.091, 5.481, 15.715], [8.241, 7.315, 14.198], [1.897, 9.258, 15.51]]}, "run_times": ["melt and quench of 2 cells with the learned potential PET-MAD, 64 runs (166 atoms): 2,964 to 5,564 s each on 4 vCPUs (AMD EPYC).", "r²SCAN relaxation, 128 runs (166 atoms): 110 to 725 s each on 16 vCPUs (AMD EPYC, Intel Xeon).", "HSE06 single point, 4 runs (166 atoms): 494 to 808 s each on 16 vCPUs (AMD EPYC, Intel Xeon)."]}